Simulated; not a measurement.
{"formula": "Lu3Co11B4", "space_group": "P6/mmm", "property": "electric field gradients and quadrupole couplings", "method": {"name": "r²SCAN", "program": "dft", "known_error": "In our tests on 74 crystals, none a known magnet or with a U, 83 quadrupole couplings lay typically 10% from the measured ones, but small ones can be far off, and in four salts with nearly degenerate d orbitals Fe's Mössbauer splittings were mostly 1.6 to 3 times too large."}, "notes": ["The gradients are for atoms at rest. Vzz is the tensor's principal value of largest size. A coupling is the size of eQVzz/h, for the isotope's tabulated quadrupole moment Q (Stone, IAEA, INDC(NDS)-0833, 2021). A site's number counts its element's sites in the structure's order.", "Spin–orbit coupling is left out, which can move the gradients at and beside Lu. In our tests it moved some heavy elements' by next to nothing, and Bi's in Bi₂Se₃ by over half.", "The gradients are those of the magnetic state, whose order, uneven filling of the orbitals or slight distortion can give a site a gradient or an asymmetry that the structure's symmetry forbids. Where it makes a site's atoms differ, the largest is given. An NQR line leaves out the hyperfine field of that order, which would split it.", "The remaining notes are on the crystal's structure and ground state.", "r²SCAN puts the magnetic metals Cr, Fe and Co too low in energy beside many of their compounds, so one that has been made can seem unstable, most of all where that element is among its competing phases.", "r²SCAN can give a metal moments that are too large, or that the real one lacks, and can choose the wrong order."], "caution": "The crystal's structure or ground state is in some doubt; see the notes after the results.", "values": {"sites": {"Lu1": {"Vzz_1e21_V_per_m2": 11.2, "asymmetry": 0.0, "isotope": "175Lu", "quadrupole_coupling_size_MHz": 946, "highest_NQR_line_MHz": 203}, "Lu2": {"Vzz_1e21_V_per_m2": 14.8, "asymmetry": 0.0, "isotope": "175Lu", "quadrupole_coupling_size_MHz": 1249, "highest_NQR_line_MHz": 268}, "Co1": {"Vzz_1e21_V_per_m2": -4.84, "asymmetry": 0.0, "isotope": "59Co", "quadrupole_coupling_size_MHz": 49.2, "highest_NQR_line_MHz": 10.5}, "Co2": {"Vzz_1e21_V_per_m2": 3.3, "asymmetry": 0.49, "isotope": "59Co", "quadrupole_coupling_size_MHz": 33.5, "highest_NQR_line_MHz": 6.99}, "Co3": {"Vzz_1e21_V_per_m2": 1.02, "asymmetry": 0.34, "isotope": "59Co", "quadrupole_coupling_size_MHz": 10.4, "highest_NQR_line_MHz": 2.2}, "B": {"Vzz_1e21_V_per_m2": -0.34, "asymmetry": 0.0, "Vzz_axis": "along c", "isotope": "11B", "quadrupole_coupling_size_MHz": 0.336, "highest_NQR_line_MHz": 0.168}}}, "structure": {"cell": {"a": 4.972, "c": 9.65}, "sites": [["Lu", "1a", 0, 0, 0], ["Lu", "2e", 0, 0, 0.3443], ["Co", "2c", "1/3", "2/3", 0], ["Co", "3g", 0.5, 0, 0.5], ["Co", "6i", 0.5, 0, 0.1992], ["B", "4h", "1/3", "2/3", 0.3518]], "relaxed_in": "r²SCAN", "starting_structure": "a calculated one from the Materials Project"}, "ground_state": {"method": "r²SCAN", "program": "dft", "energy_above_hull_meV_per_atom": 31, "magnetic_order": "ferromagnetic", "kind_of_order_is_decided_in_this_method": false}, "notes_on_the_results": {"notes": ["By Löwdin's projections, B's p orbital along the axis of Vzz holds 0.96 electrons, and the two across it 0.92 each on average. These counts move charge from anions to cations, so they compare only between sites with like neighbours, and to about 0.03 electron. In our tests an imbalance of under 0.2 electron followed the gradient poorly.", "At Lu1, Lu2, Co1, Co2 and Co3, a coarser mesh of k-points may change the gradient by up to a quarter, or by 0.04 × 10²¹ V/m² where it is small.", "The remaining notes are on the crystal's structure and ground state.", "The magnetic order is undecided, since the lowest states are too close to rank with confidence."]}, "run_times": {"this_property": ["r²SCAN single point with electric field gradients, 2 runs (18 atoms, spin-polarised): 44 s (500 k-points) and 77 s (1,183 k-points) on 16 vCPUs (AMD EPYC).", "r²SCAN single point (18 atoms, 600 k-points, spin-polarised): 60 s on 16 vCPUs (AMD EPYC).", "Together these used 48 vCPU-minutes."]}}